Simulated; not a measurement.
{"material": "amorphous Y₀.₆Ta₀.₄O₁.₉ on GaN", "family": "amorphous insulators on GaN and silicon carbide", "design": {"channel": "GaN", "host": "Y", "guest": "Ta", "share": 0.4, "nitrogen": 0}, "what": "one cell of amorphous Y₀.₆Ta₀.₄O₁.₉", "formula": "Ta14Y20O65", "method": "Quenched from the melt with the learned potential PET-MAD, which also gave the vibrations, and relaxed with its cell in r²SCAN (our DFT code). The gap with vibrations is from one snapshot, so its difference from the gap at rest is noisy. A gap is at Γ. It passes over one filled level for every 20 anions, and up to as many empty ones that are spread over fewer than ten atoms. The optical permittivity is from r²SCAN in VASP.", "check_against_measurements": {"summary": "Barriers for holes were compared with 18 photoemission values from three groups, mostly of simple oxides on GaN. A change of insulator within one group's values was 0.63 eV off, against 1.03 eV for predicting no change, but among the metal oxides alone it was hardly better than predicting no change. Barriers for electrons failed the same check (1.6 eV off, no better than no change), and oxynitrides, the interface's own dipole and the other properties are unchecked.", "properties": {"barrier for holes": {"bar": "missed, with an error in a change of 0.63 eV, where 0.5 was allowed and predicting no change gives 1.03", "least_change_taken_as_resolved": "0.65 eV"}}, "failed": {"barrier for electrons": "an error in a change of 1.63 eV, against a bar of 0.50 and 1.60 for predicting no change"}}, "known_limit": "Against 12 measured cases on GaN and SiC, ten of this method's conduction edges were within about 0.8 eV, as often high as low. MgO's was about 3 eV too low, and that of an oxide of Al and Ti 1.5 eV too high. So a change in the barrier for electrons between insulators was no better than predicting none.", "caveats": ["By our own rule, a cell is partly crystallised if its cations' strongest Bragg peak is over half a perfect crystal's. Glassy ones have 0.15 to 0.4 of it, and some lie between.", "The hybrid's gaps of these glasses can miss those of real films by about 2 eV either way. Silica's is 9.9 eV against a measured 8.9 (Afanas'ev and Stesmans, 2000), and MgO's barriers on GaN are 2.3 eV for holes and 0.1 for electrons, against a measured 1.2 and 2.8 (Supardan and colleagues, 2019)."], "quench_ps": 14.4, "partly_crystallised": false, "density_g_cm3": 6.122, "optical_permittivity_zz": 3.685, "gap_ev": {"r2scan": 4.488, "hse06": 5.589, "dielectric_dependent_pbe0": 6.559, "dielectric_dependent_pbe0_with_vibrations": 6.143}, "cations": {"Ta": {"anions_around": 5.714, "median_bond_angstrom": 1.967}, "Y": {"anions_around": 6.75, "median_bond_angstrom": 2.326}}, "largest_force_left_ev_angstrom": 0.032, "structure_from_learned_potential": {"lattice_angstrom": [[11.359, 0.0, 0.0], [0.0, 11.359, 0.0], [0.0, 0.0, 11.359]], "sites_fractional": [["O", 0.4308, 0.1707, 0.2705], ["Ta", 0.4223, 0.2134, 0.1092], ["Y", 0.5421, 0.2557, 0.409], ["Ta", 0.8087, 0.4613, 0.4908], ["O", 0.2948, 0.3169, 0.0919], ["O", 0.6159, 0.0803, 0.479], ["O", 0.9939, 0.6652, 0.6653], ["Ta", 0.8418, 0.5848, 0.2149], ["Ta", 0.03, 0.4996, 0.967], ["Y", 0.287, 0.6538, 0.9453], ["O", 0.4872, 0.7843, 0.9894], ["O", 0.1143, 0.3762, 0.193], ["Y", 0.5995, 0.2393, 0.8835], ["Y", 0.367, 0.9494, 0.9829], ["O", 0.8684, 0.1284, 0.7419], ["O", 0.4535, 0.8939, 0.5583], ["O", 0.8815, 0.0147, 0.3266], ["O", 0.3823, 0.537, 0.0471], ["Y", 0.0524, 0.0175, 0.4301], ["O", 0.4346, 0.9348, 0.1713], ["Y", 0.5692, 0.5242, 0.0245], ["Ta", 0.0612, 0.0176, 0.8342], ["O", 0.5413, 0.3223, 0.0692], ["O", 0.8715, 0.4246, 0.3203], ["O", 0.7778, 0.5886, 0.5929], ["O", 0.7516, 0.6149, 0.3653], ["O", 0.7023, 0.8769, 0.8723], ["O", 0.977, 0.8435, 0.4927], ["O", 0.1136, 0.9094, 0.2522], ["Y", 0.9292, 0.2262, 0.9248], ["O", 0.2259, 0.6721, 0.2641], ["O", 0.2275, 0.3951, 0.3887], ["Y", 0.0891, 0.51, 0.6825], ["O", 0.2146, 0.7941, 0.6224], ["O", 0.681, 0.4818, 0.1867], ["O", 0.0782, 0.3369, 0.98], ["O", 0.5281, 0.641, 0.456], ["Ta", 0.1208, 0.7591, 0.1727], ["O", 0.5887, 0.7282, 0.6692], ["O", 0.8967, 0.4779, 0.0891], ["O", 0.7251, 0.9799, 0.1611], ["O", 0.9853, 0.1867, 0.4739], ["Y", 0.8446, 0.766, 0.9534], ["O", 0.4714, 0.1203, 0.9774], ["O", 0.4082, 0.6801, 0.7945], ["O", 0.1694, 0.3271, 0.627], ["Ta", 0.7208, 0.0239, 0.3202], ["O", 0.7328, 0.9194, 0.6269], ["O", 0.2147, 0.9573, 0.8423], ["Ta", 0.573, 0.5424, 0.3264], ["O", 0.1231, 0.5951, 0.068], ["O", 0.948, 0.3999, 0.8001], ["Y", 0.7726, 0.5077, 0.7762], ["O", 0.2426, 0.0214, 0.4575], ["O", 0.9796, 0.6649, 0.2446], ["O", 0.5306, 0.6482, 0.2075], ["O", 0.1276, 0.1525, 0.2666], ["O", 0.1548, 0.5411, 0.8547], ["O", 0.4367, 0.3282, 0.5509], ["Ta", 0.5542, 0.7696, 0.8299], ["O", 0.671, 0.6518, 0.8918], ["O", 0.2324, 0.808, 0.0528], ["O", 0.6873, 0.1878, 0.286], ["O", 0.7539, 0.2444, 0.9825], ["O", 0.916, 0.6022, 0.893], ["Y", 0.9451, 0.0018, 0.1302], ["Y", 0.2836, 0.9844, 0.6384], ["Y", 0.2958, 0.0139, 0.2748], ["Y", 0.6955, 0.7494, 0.51], ["O", 0.8918, 0.0097, 0.927], ["Ta", 0.2897, 0.3917, 0.5384], ["Y", 0.2751, 0.4905, 0.2078], ["O", 0.6463, 0.0864, 0.7595], ["Ta", 0.1373, 0.2255, 0.1135], ["O", 0.764, 0.7022, 0.1233], ["Ta", 0.7854, 0.9878, 0.7713], ["O", 0.6545, 0.8729, 0.3573], ["Ta", 0.5533, 0.012, 0.6235], ["O", 0.0856, 0.9939, 0.6487], ["O", 0.946, 0.2119, 0.1343], ["Y", 0.968, 0.2591, 0.6429], ["O", 0.7842, 0.3565, 0.6153], ["O", 0.4801, 0.9184, 0.7875], ["O", 0.08, 0.1711, 0.7911], ["O", 0.4516, 0.4334, 0.3066], ["O", 0.9862, 0.8241, 0.068], ["O", 0.4329, 0.1128, 0.6498], ["Y", 0.5865, 0.8247, 0.1653], ["O", 0.9787, 0.4356, 0.5239], ["O", 0.6565, 0.4114, 0.4218], ["O", 0.9481, 0.877, 0.7709], ["Y", 0.0407, 0.3284, 0.3588], ["Y", 0.4013, 0.7026, 0.5995], ["Ta", 0.0463, 0.8149, 0.6333], ["O", 0.0767, 0.0925, 0.0018], ["O", 0.2763, 0.102, 0.0973], ["O", 0.2768, 0.545, 0.5958], ["O", 0.6229, 0.4237, 0.8559], ["Y", 0.7748, 0.309, 0.1632]]}, "structure_after_r2scan": {"lattice_angstrom": [[11.129, -0.255, 0.428], [-0.255, 11.516, -0.073], [0.428, -0.073, 11.347]], "sites_fractional": [["O", 0.4415, 0.1709, 0.2606], ["Ta", 0.4353, 0.2164, 0.1067], ["Y", 0.5751, 0.224, 0.4888], ["Ta", 0.7847, 0.4476, 0.4844], ["O", 0.3087, 0.3218, 0.0892], ["O", 0.6173, 0.0325, 0.5002], ["O", 0.9617, 0.6417, 0.6881], ["Ta", 0.8352, 0.5736, 0.1994], ["Ta", 0.0372, 0.4968, 0.9491], ["Y", 0.3, 0.65, 0.9327], ["O", 0.5072, 0.7925, 0.985], ["O", 0.1155, 0.3716, 0.187], ["Y", 0.6325, 0.2422, 0.8813], ["Y", 0.3753, 0.9554, 0.9842], ["O", 0.8184, 0.1966, 0.7862], ["O", 0.3944, 0.8929, 0.5711], ["O", 0.8782, 0.999, 0.3467], ["O", 0.3942, 0.5452, 0.0376], ["Y", 0.0233, 0.9968, 0.472], ["O", 0.4203, 0.9262, 0.1792], ["Y", 0.5866, 0.5283, 0.0267], ["Ta", 0.0823, 0.0045, 0.8284], ["O", 0.5545, 0.3339, 0.0704], ["O", 0.8566, 0.4128, 0.3219], ["O", 0.7474, 0.5704, 0.5931], ["O", 0.7516, 0.6016, 0.3637], ["O", 0.7248, 0.8821, 0.8454], ["O", 0.9462, 0.81, 0.5246], ["O", 0.1139, 0.9065, 0.2555], ["Y", 0.9327, 0.2192, 0.9391], ["O", 0.2191, 0.683, 0.2516], ["O", 0.1726, 0.4299, 0.3877], ["Y", 0.1079, 0.5165, 0.6549], ["O", 0.1858, 0.7106, 0.6135], ["O", 0.6699, 0.4768, 0.1993], ["O", 0.0904, 0.3365, 0.9719], ["O", 0.5402, 0.6476, 0.4676], ["Ta", 0.1183, 0.7645, 0.1644], ["O", 0.6098, 0.8155, 0.6478], ["O", 0.8937, 0.4601, 0.0858], ["O", 0.7198, 0.9768, 0.1739], ["O", 0.9981, 0.1801, 0.4848], ["Y", 0.8587, 0.7831, 0.9521], ["O", 0.4973, 0.1205, 0.9805], ["O", 0.44, 0.6765, 0.7785], ["O", 0.1732, 0.3313, 0.5999], ["Ta", 0.7148, 0.0081, 0.3363], ["O", 0.8644, 0.0057, 0.6271], ["O", 0.2406, 0.9944, 0.851], ["Ta", 0.5621, 0.5452, 0.3371], ["O", 0.1334, 0.5851, 0.0555], ["O", 0.962, 0.4107, 0.8001], ["Y", 0.8028, 0.5305, 0.7772], ["O", 0.2154, 0.0529, 0.4551], ["O", 0.973, 0.6642, 0.2262], ["O", 0.524, 0.6437, 0.2164], ["O", 0.1169, 0.1477, 0.2459], ["O", 0.1653, 0.5466, 0.832], ["O", 0.3818, 0.2649, 0.492], ["Ta", 0.5747, 0.7782, 0.8248], ["O", 0.6827, 0.6622, 0.8686], ["O", 0.2321, 0.8048, 0.0318], ["O", 0.689, 0.1742, 0.3271], ["O", 0.7506, 0.2166, 0.0107], ["O", 0.9232, 0.6093, 0.917], ["Y", 0.9699, 0.0154, 0.1604], ["Y", 0.2452, 0.1439, 0.6111], ["Y", 0.286, 0.0306, 0.2771], ["Y", 0.7308, 0.745, 0.5003], ["O", 0.9039, 0.0199, 0.8957], ["Ta", 0.2968, 0.4, 0.4812], ["Y", 0.2625, 0.504, 0.1975], ["O", 0.6332, 0.0767, 0.7456], ["Ta", 0.1515, 0.2327, 0.0988], ["O", 0.7576, 0.6804, 0.1081], ["Ta", 0.7877, 0.0272, 0.7698], ["O", 0.6546, 0.8495, 0.3601], ["Ta", 0.5107, 0.9808, 0.6427], ["O", 0.107, 0.9551, 0.6524], ["O", 0.9334, 0.212, 0.1517], ["Y", 0.9447, 0.2653, 0.6428], ["O", 0.7444, 0.309, 0.5719], ["O", 0.4726, 0.9172, 0.8038], ["O", 0.0723, 0.1524, 0.755], ["O", 0.4059, 0.4647, 0.3398], ["O", 0.983, 0.8447, 0.0766], ["O", 0.4362, 0.1235, 0.6482], ["Y", 0.5719, 0.8242, 0.1741], ["O", 0.947, 0.4318, 0.538], ["O", 0.6184, 0.4084, 0.4273], ["O", 0.0153, 0.8365, 0.8175], ["Y", 0.0173, 0.3064, 0.3426], ["Y", 0.3965, 0.7063, 0.5955], ["Ta", 0.0427, 0.7847, 0.6514], ["O", 0.0783, 0.1026, 0.9973], ["O", 0.2848, 0.1075, 0.0899], ["O", 0.3161, 0.5251, 0.583], ["O", 0.6598, 0.4271, 0.8672], ["Y", 0.7523, 0.2957, 0.1795]]}, "run_times": ["r²SCAN and HSE06 on the channel's crystal in our DFT code (4 atoms): 11 s on 16 vCPUs (Intel Xeon).", "melt, quench and vibrations of the glass with PET-MAD, 6 runs (99 atoms): 1,949 to 2,070 s each on 4 vCPUs (AMD EPYC).", "r²SCAN relaxation of the glass in our DFT code, 6 runs (99 atoms): 254 to 506 s each on 16 vCPUs (AMD EPYC).", "levels of the glass in our DFT code, once with HSE06 and twice with dielectric-dependent PBE0, 6 runs (99 atoms): 186 to 446 s each on 16 vCPUs (AMD EPYC, Intel Xeon).", "melt and quench of the insulator on the channel with PET-MAD, 10 runs (281 atoms): 1,383 to 4,446 s each on 16 vCPUs (AMD EPYC).", "r²SCAN relaxation of the stack in our DFT code, 10 runs (371 atoms): 373 to 1,500 s each on 16 vCPUs (AMD EPYC, Intel Xeon)."]}